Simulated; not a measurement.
{"formula": "KAlSn2F8", "space_group": "P-1", "property": "relaxed structure and formation energy", "method": {"name": "r²SCAN", "program": "dft", "known_error": "On oxides and halides in our tests, it missed measured formation enthalpies by 0.07 eV per atom and volumes by 1% on average. Its competing phases and elements may have used any of our builds. Put on one zero, their energies agreed within 0.13 meV per atom in nine of ten, but about one magnetic run in fifty ended in another state."}, "notes": ["The values with spin–orbit coupling rest on a further run, with no atom moved. All the others leave it out.", "The hull is built from a list of measured and predicted phases of these elements, in the same method. Most of those were relaxed by a learned potential and then loosely by DFT, which in a few left the potential's cell as it was.", "A label such as F1 counts that element's sites, in the structure's order.", "The formation energy is relative to bcc K, fcc Al, grey Sn and F₂ molecules.", "Our list of phases has no other structure of this formula, so none was compared.", "The gap of a halide in r²SCAN is typically 25 to 35% too narrow, by our tests."], "structure": {"cell": {"a": 5.023, "b": 7.263, "c": 6.052, "alpha": 71.09, "beta": 97.53, "gamma": 75.53}, "sites": [["K", "1d", 0.5, 0, 0], ["Al", "1b", 0, 0, 0.5], ["Sn", "2i", 0.2367, 0.401, 0.2848], ["F", "2i", -0.0399, 0.8133, 0.3774], ["F", "2i", 0.1165, 0.1428, 0.2412], ["F", "2i", 0.3621, 0.8505, 0.6567], ["F", "2i", 0.2296, 0.4472, -0.0817]], "relaxed_in": "r²SCAN", "before_relaxation": {"source": "a calculated one from the Alexandria database", "space_group": "P-1", "cell": {"a": 5.251, "b": 5.457, "c": 7.26, "alpha": 86.93, "beta": 89.5, "gamma": 85.14}, "sites": [["K", "1a", 0, 0, 0], ["Al", "1b", 0, 0, 0.5], ["Sn", "2i", 0.4829, 0.4683, 0.2736], ["F", "2i", 0.1404, 0.7869, 0.3321], ["F", "2i", 0.2041, 0.2362, 0.4092], ["F", "2i", 0.2424, 0.8917, 0.6772], ["F", "2i", 0.3213, 0.3424, 0.0352]]}}, "values": {"formation_energy_eV_per_atom": -3.011, "energy_above_hull_meV_per_atom": 18, "cohesive_energy_eV_per_atom": 4.51, "band_gap_eV": 4.32, "gap_is_direct": false, "least_direct_gap_eV": 4.48, "density_g_per_cm3": 3.84, "volume_Å3_per_atom": 16.4, "magnetic_order": "none", "formation_energy_with_spin_orbit_eV_per_atom": -3.006, "band_gap_with_spin_orbit_eV": 4.29, "least_direct_gap_with_spin_orbit_eV": 4.45, "dimensions_of_bonding": 3, "is_polar": false, "nearest_neighbours_Å": {"Al–F": 1.78, "Sn–F": 2.13, "K–F": 2.73}, "neighbours": {"K": "8 F (4 at 2.73, 2 at 2.76 and 2 at 3.04 Å)", "Al": "6 F (2 at 1.78, 2 at 1.81 and 2 at 1.83 Å) [AlF₆ octahedron]", "Sn": "5 F (4 at 2.13 to 2.30 and 1 at 2.61 Å)", "F1": "1 Al at 1.78 Å, 1 Sn at 2.61 Å and 1 K at 2.73 Å", "F2 and F3": "1 Al at 1.81 to 1.83 Å, 1 Sn at 2.19 to 2.25 Å (Al–F–Sn 113 to 151°) and 1 K at 2.73 to 2.76 Å", "F4": "2 Sn at 2.13 and 2.30 Å (106° apart) and 1 K at 3.04 Å"}, "shortest_distances_of_other_pairs_Å": {"Al–Sn": 3.36, "Sn–Sn": 3.54, "K–Al": 3.67, "K–Sn": 3.89}, "lowest_mixture_of_other_formulas": [{"formula": "KSn2F5", "space_group": "P1", "share_of_atoms": 0.667, "formation_energy_eV_per_atom": -2.61, "structure_is_from": "the Materials Project"}, {"formula": "AlF3", "space_group": "R-3c", "share_of_atoms": 0.333, "formation_energy_eV_per_atom": -3.87, "structure_is_from": "the Materials Project"}], "energy_above_that_mixture_meV_per_atom": 18}, "notes_on_the_results": {"notes": ["DFT reaches this structure both by itself and after a learned potential has taken the relaxation's first steps. No distortion of lower symmetry was looked for, except any that an order of spins or orbitals brings, so the crystal may be unstable against one.", "Through its 6 F, Al shares edges with 2 Sn, and corners with 2 Sn. Through its 5 F, Sn shares edges with 1 Al and 1 Sn, and a corner with 1 Al. That count leaves out K.", "No moments survive from a start with parallel spins.", "The band gap is indirect, from a point near k = (−0.18, 0.2, 0.17) to a point near k = (−0.39, 0.14, 0.54). The least direct gap lies at the zone-boundary point k = (0, 0.5, 0). Here k is in the reciprocal axes of the conventional cell."]}, "run_times": {"relaxation_and_ground_state": ["The learned potential PET-MAD, first guess at the structure, which DFT may not use (12 atoms): 22 s on 4 vCPUs (AMD EPYC).", "r²SCAN single point, 3 runs (12 atoms): from 6 s (36 k-points) to 28 s (60 k-points, spin-polarised) on 4 vCPUs (Intel Xeon), summing to 56 s.", "r²SCAN single point (12 atoms, 210 k-points): 15 s on 16 vCPUs (Intel Xeon).", "r²SCAN relaxation, 3 runs (12 atoms): from 4 s (36 k-points, 2 steps) to 15 s (32 k-points, 20 steps) on 16 vCPUs (Intel Xeon), summing to 27 s.", "r²SCAN single point with band energies (12 atoms, 48 k-points, bands at 197 k-points): 11 s on 16 vCPUs (Intel Xeon).", "r²SCAN single point with band energies, 2 runs (12 atoms, 48 k-points): 10 s (bands at 30 k-points) and 23 s (bands at 59 k-points) on 4 vCPUs (Intel Xeon).", "r²SCAN+SOC single point with band energies (12 atoms, 36 k-points, bands at 14 k-points): 9 s on 16 vCPUs (Intel Xeon).", "Together these used 24 vCPU-minutes."]}}